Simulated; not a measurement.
{"formula": "C10H12F6O6", "space_group": "P2_1/c", "property": "refractive index and optical absorption", "method": {"name": "r²SCAN+rVV10 by independent particles, moved to HSE06's gap, without excitons, local fields, phonons or spin–orbit coupling", "program": "dft", "known_error": "In our tests on three crystals of molecules or rare-gas atoms the refractive index was 6 to 9% too high, partly because their relaxed cells are denser than the measured ones."}, "notes": ["The onsets rest on HSE06's gap, which is too narrow in such crystals, and leave out excitons, which lower a real edge and so take back much of that error, or reverse it. In our two tests, that gap lay 0.3 and 0.4 eV above the measured edge of absorption.", "Coordinates of k are in the reciprocal axes of the conventional cell.", "The remaining notes are on the crystal's structure and ground state.", "In a crystal of molecules, the gap in r²SCAN+rVV10 was typically 35 to 45% narrower than by G₀W₀ in our tests."], "values": {"refractive_index_at_long_wavelengths": 1.52, "electronic_permittivity": 2.31, "refractive_index_at_589_nm": 1.53, "refractive_index_at_589_nm_by_polarisation": {"at 47° from a": 1.48, "along b": 1.54, "at 37° from c": 1.57}, "birefringence_at_long_wavelengths": 0.088, "birefringence_at_589_nm": 0.091, "abbe_number": 78, "onset_of_direct_absorption_at_1_per_μm_eV": 7.26, "onset_above_band_gap_eV": 0.04, "onset_of_direct_absorption_at_10_per_μm_eV": 7.49, "direct_absorption_at_589_nm_per_μm": 0, "efficiency_of_an_ideal_solar_cell_0.5_μm_thick_by_direct_absorption_percent": 0.0}, "structure": {"cell": {"a": 6.997, "b": 4.917, "c": 17.996, "beta": 99.98}, "sites": [["C", "4e", 0.0758, 0.0191, 0.1089], ["C", "4e", 0.0927, 0.5324, 0.5276], ["C", "4e", 0.1697, 0.1075, 0.82], ["C", "4e", 0.3243, 0.1776, 0.3155], ["C", "4e", 0.4299, 0.0993, 0.3944], ["H", "4e", 0.028, 0.2254, 0.1187], ["H", "4e", 0.1337, 0.7448, 0.5215], ["H", "4e", 0.2117, 0.523, 0.6471], ["H", "4e", 0.2127, 0.0914, 0.015], ["H", "4e", 0.2509, -0.0057, 0.2902], ["H", "4e", 0.4773, 0.6239, 0.2454], ["O", "4e", 0.0686, 0.172, 0.8728], ["O", "4e", 0.1488, 0.5921, 0.2802], ["O", "4e", 0.4586, 0.2196, 0.7736], ["F", "4e", 0.3231, 0.5617, 0.9312], ["F", "4e", 0.4057, 0.037, 0.6102], ["F", "4e", 0.4801, 0.1789, 0.937]], "relaxed_in": "r²SCAN+rVV10", "starting_structure": "a measured one from the Crystallography Open Database"}, "ground_state": {"method": "r²SCAN+rVV10", "program": "dft", "energy_above_hull_meV_per_atom": 234, "magnetic_order": "none"}, "notes_on_the_results": {"notes": ["Every transition is moved up by 1.38 eV, which makes the least direct gap 7.26 eV, as in HSE06. The band gap in HSE06 is 7.22 eV, and without phonons nothing is absorbed between the two.", "The transition across r²SCAN+rVV10's least direct gap, at a point near k = (0.5, 0.4, 0), is weak: its Kane energy 2|p|²/m is 0.07 eV, as a mean over polarisations. Several states lie at each end, and the Kane energy is summed over those at one end. The first transition at that point whose mean Kane energy is 1 eV or more lies 0.63 eV higher.", "The polarisations' onsets lie close together: their spread, from where one reaches 1 per μm to where all do, is 0.05 eV.", "Up to 14 eV, the mean ε₂, smoothed by 0.1 eV, has a peak of 1.2 at 8.0 eV.", "The remaining notes are on the crystal's structure and ground state.", "Its volume ends 6% smaller than in the measured structure from which it began. The calculation leaves out thermal and zero-point expansion."]}, "run_times": {"this_property": ["HSE06 single point with band energies (68 atoms, 12 k-points, bands at 9 k-points): 78 s on 16 vCPUs (Intel Xeon).", "r²SCAN+rVV10 single point with independent-particle optics (68 atoms, 36 k-points, 18-point k-mesh for the optics, 294 bands, k·p interpolation between the k-points): 32 s on 16 vCPUs (AMD EPYC).", "r²SCAN+rVV10 single point with independent-particle optics (68 atoms, 36 k-points, 1 k-point for the optics, 114 empty bands): 23 s on 16 vCPUs (AMD EPYC).", "Together these used 35 vCPU-minutes."]}}